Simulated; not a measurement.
{"formula": "Sc2S3", "space_group": "Fddd", "property": "point defect", "of": {"defect": "interstitial S"}, "method": {"name": "HSE06 supercell at one k-point, with the atoms held where r²SCAN left them after a search in PBEsol, and corrected for its size", "program": "VASP 6.6.1, with our DFT code for the band gap and the permittivities, and pydefect 0.10.1 for the correction", "known_error": "This sort of defect wasn't checked systematically, but donors' levels deeper than 0.1 eV were 0.3 eV from measured ones on average, and anion vacancies' 0.5 eV."}, "notes": ["Charges from 0 to −2 were calculated, in a supercell of 60 atoms whose images lie 10.4 Å apart. There, at one mean-value k-point, away from Γ, VASP relaxed eleven defect structures with PBEsol, and then, with r²SCAN, the best at each charge that the defect held. A relaxation stops, often at its first step in the second functional, once it is predicted to gain under 4 meV more in the first or 8 meV in the second, and that gain is counted. One that runs out of steps may have up to 50 meV left. The size correction (after Kumagai and Oba) uses a static permittivity of 19 to 20 by axis.", "VASP then ran HSE06 on one of the defect's structures and on the perfect cell, with the atoms held. Those are the states that were stable in r²SCAN or might become so, and the hybrid hasn't tested any other charge. The valence-band top is the perfect cell's highest level, moved by r²SCAN's step from its k-point to the true top, and the gap of 2.0 eV is HSE06's by our DFT code.", "Only its likeliest places were calculated, so a lower one may have been missed. Only the nearest neighbours are listed, so longer bonds may be left out.", "The remaining notes are on the crystal's structure and ground state.", "The gap in r²SCAN is typically 20 to 30% too narrow, by our tests."], "structure": {"origin_choice": 2, "cell": {"a": 7.414, "b": 10.418, "c": 22.121}, "sites": [["Sc", "16g", 0.125, 0.125, 0.0414], ["Sc", "16g", 0.125, 0.125, 0.3775], ["S", "16e", 0.3654, 0.125, 0.125], ["S", "32h", 0.1166, 0.3702, 0.2056]], "relaxed_in": "r²SCAN", "starting_structure": "a calculated one from the Materials Project"}, "values": {"host_band_gap_eV": 1.99, "stable_charges": [0], "further_charges_may_be_stable": true, "transition_levels": []}, "ground_state": {"method": "r²SCAN", "program": "our DFT code", "energy_above_hull_meV_per_atom": 0, "magnetic_order": "none"}, "notes_on_the_results": {"notes": ["The defect is neutral at every Fermi level, with no level found in the gap. No positive state was found to be stable in the gap. No negative state was found to be stable in the gap.", "Counting from the valence-band top, the study from r²SCAN's energies, in the same gap, has no level in the gap.", "At a charge of 0, it has 1 S at 2.09 Å and 1 Sc at 2.55 Å, and one S atom has moved 1.2 Å away from it.", "No run was made at a positive charge, since the search stops where PBEsol shows no level of the defect's own for more holes, so such a state isn't ruled out."]}, "run_times": {"this_property": ["Our DFT code, r²SCAN single point (20 atoms, 24 k-points): 10 s on 4 vCPUs (AMD EPYC).", "Our DFT code, HSE06 single point (20 atoms, 48 k-points): 1.7 min on 32 vCPUs (AMD EPYC).", "Our DFT code, r²SCAN single point with band energies (20 atoms, 63 k-points, bands at 4 k-points): 13 s on 4 vCPUs (AMD EPYC).", "Our DFT code, r²SCAN DFPT Γ-point phonons, permittivity and Born charges with their ground state (20 atoms, 48 k-points, further k-points of its own for the field's response): 70 s on 16 vCPUs (AMD EPYC).", "pydefect, finite-size charge corrections, 6 runs: 2 to 3 s each on 4 vCPUs (AMD EPYC), summing to 14 s.", "Its runs, timed or not, include those on the perfect crystal, and the semilocal search for the defect's structures."]}}